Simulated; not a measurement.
{"formula": "Cs2CeIn2As4", "space_group": "C2/m", "property": "electric field gradients and quadrupole couplings", "method": {"name": "r²SCAN+rVV10", "program": "dft", "known_error": "In our tests on 74 crystals, 83 quadrupole couplings of various elements lay typically 10% from the measured ones, and within 25% four times in five, though small ones can be far off."}, "notes": ["The gradients are for atoms at rest. Vzz is the tensor's principal value of largest size. A coupling is the size of eQVzz/h, for the isotope's tabulated quadrupole moment Q (Stone, IAEA, INDC(NDS)-0833, 2021). A site's number counts its element's sites in the structure's order.", "Spin–orbit coupling is left out, which can move the gradients at and beside Ce and In. In our tests it moved some heavy elements' by next to nothing, and Bi's in Bi₂Se₃ by over half.", "The remaining notes are on the crystal's structure and ground state.", "r²SCAN leaves the 4f electron of trivalent Ce at the Fermi level, which can make an insulator a metal. A partly filled 4f shell has several states in r²SCAN, and a calculation can end in one that is up to 0.1 eV per atom above the lowest."], "caution": "The crystal's structure or ground state is in some doubt; see the notes after the results.", "structure": {"cell": {"a": 16.13, "b": 4.332, "c": 8.568, "beta": 107.11}, "sites": [["Cs", "4i", 0.1298, 0, 0.553], ["Ce", "2a", 0, 0, 0], ["In", "4i", 0.3328, 0, 0.0296], ["As", "4i", 0.1989, 0, 0.1681], ["As", "4i", 0.4907, 0, 0.2242]], "relaxed_in": "r²SCAN+rVV10", "starting_structure": "a calculated one from the Alexandria database"}, "values": {"sites": {"Cs": {"Vzz_1e21_V_per_m2": -5.49, "asymmetry": 0.35, "isotope": "133Cs", "quadrupole_coupling_size_MHz": 0.455, "highest_NQR_line_MHz": 0.096}, "Ce": {"Vzz_1e21_V_per_m2": null}, "In": {"Vzz_1e21_V_per_m2": -5.06, "asymmetry": 0.77, "isotope": "115In", "quadrupole_coupling_size_MHz": 94.5, "highest_NQR_line_MHz": 15.0}, "As1": {"Vzz_1e21_V_per_m2": -8.02, "asymmetry": 0.47, "Vzz_axis": "at 63° to its shortest bond (to In)", "isotope": "75As", "quadrupole_coupling_size_MHz": 60.3, "highest_NQR_line_MHz": 31.2}, "As2": {"Vzz_1e21_V_per_m2": 18.7, "asymmetry": 0.14, "Vzz_axis": "towards a neighbouring In", "isotope": "75As", "quadrupole_coupling_size_MHz": 140, "highest_NQR_line_MHz": 70.4}}}, "ground_state": {"method": "r²SCAN+rVV10", "program": "dft", "energy_above_hull_meV_per_atom": 5, "magnetic_order": "none"}, "notes_on_the_results": {"notes": ["In 10²¹ V/m², Vzz comes out as +14.9 (asymmetry 0.52) at Ce. That isn't given as a value, since the f shell may be partly filled, and this calculation can't be relied on for which of its orbitals are filled.", "By Löwdin's projections, As1's p orbital along the axis of Vzz holds 1.31 electrons, and the two across it 1.21 each on average; As2's p orbital along the axis of Vzz holds 1.10 electrons, and the two across it 1.31 each on average. These counts move charge from anions to cations, so they compare only between sites with like neighbours, and to about 0.03 electron. In our tests such counts followed large changes of a gradient, but not always those of about 10%.", "The remaining notes are on the crystal's structure and ground state.", "At its size, the gap in r²SCAN+rVV10 is typically 20 to 40% too narrow, by our tests, and can be under half the real one.", "Its Ce comes out tetravalent, with no moment, which is doubtful in a compound without N, O, F or Cl: in our tests Ce was trivalent in all 30 such compounds that had a gap and a measured structure, though most of their formulas ask for that. So the real crystal, if it exists, may have moments on Ce, and then a narrower gap or none, whatever the method's usual error."]}, "run_times": {"this_property": ["r²SCAN+rVV10 single point with electric field gradients (9 atoms, 144 k-points): 83 s on 4 vCPUs (Intel Xeon).", "r²SCAN+rVV10 single point (9 atoms, 144 k-points): 67 s on 4 vCPUs (Intel Xeon).", "Together these used 10 vCPU-minutes."]}}